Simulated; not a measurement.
{"formula": "GaAl3N4", "space_group": "P-43m", "property": "self-trapping of a carrier as a small polaron", "of": {"carrier": "electron"}, "method": {"name": "r²SCAN supercell at one k-point, searched from several distortions in PBEsol, with the carrier's self-interaction avoided by taking its energy from an orbital of the distorted, neutral cell and its forces from a run with a twentieth of it, and corrected for the cell's size", "program": "VASP 6.6.1, with our DFT code for the permittivities, and pydefect 0.10.1 for the correction", "known_error": "In 34 cases in oxides and halides, of which only three were free holes, it agreed with measurement on whether a carrier traps itself."}, "notes": ["A starting distortion around a single atom was calculated for Ga and Al, and for no other element.", "The remaining notes are on the crystal's structure and ground state.", "The gap in r²SCAN is typically 20 to 30% too narrow, by our tests."], "caution": "The crystal's structure or ground state is in some doubt; see the notes after the results.", "values": {"trapping_energy_eV": 0.0}, "structure": {"cell": {"a": 4.401}, "sites": [["Ga", "1a", 0, 0, 0], ["Al", "3c", 0, 0.5, 0.5], ["N", "4e", 0.2555, 0.2555, 0.2555]], "relaxed_in": "r²SCAN", "starting_structure": "a calculated one from the Open Quantum Materials Database"}, "ground_state": {"method": "r²SCAN", "program": "our DFT code", "energy_above_hull_meV_per_atom": 20, "magnetic_order": "none"}, "notes_on_the_results": {"notes": ["The supercell has 72 atoms, and its images lie 9.8 Å apart. In that cell, at one mean-value k-point, away from Γ, VASP relaxed two starting distortions with PBEsol, in which none bound the electron, and then the likeliest of them with r²SCAN. In r²SCAN, at that k-point, the undistorted cell's lowest empty orbital is 36% on N, 36% on Ga and 27% on Al, counting only what lies within spheres about the atoms, which would miss much of it if it is s-like.", "No self-trapped electron was found. Held on and around one Ga (one with 4 N neighbours), it costs 0.66 eV more than a free electron at the conduction-band bottom, and is on the verge of spreading out. So the trapping energy is given as 0. A large polaron, wider than the cell, isn't ruled out.", "The remaining notes are on the crystal's structure and ground state.", "Another structure of this formula, one from Alexandria in space group Pmn2_1, lies 18 meV per atom below the crystal."]}, "run_times": {"this_property": ["Our DFT code, r²SCAN single point (8 atoms, 5×5×5 k-mesh): 5 s on 4 vCPUs (AMD EPYC).", "Our DFT code, r²SCAN DFPT Γ-point phonons, permittivity and Born charges with their ground state (8 atoms, 5×5×5 k-mesh, further k-points of its own for the field's response): 20 s on 4 vCPUs (AMD EPYC).", "pydefect, finite-size charge corrections: 4 s on 4 vCPUs (Intel Xeon)."]}}